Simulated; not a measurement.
{"formula": "ReB2", "space_group": "P6_3/mmc", "property": "a first look at the mean thermal expansion and, from orthorhombic up, each axis's", "method": {"name": "quasi-harmonic phonons in a learned potential, starting from the crystal as relaxed in r²SCAN", "program": "the learned potential PET-OMAD", "settings": {"potential": "PET-OMAD"}, "run_in": "PET-OMAD", "by_quantity": ["bulk modulus: PET-OMAD, Reuss's bound at 300 K, on a structure that the potential relaxed and DFT didn't", "Grüneisen parameter: PET-OMAD, quasi-harmonic to first order, on a structure that the potential relaxed and DFT didn't, at 300 K", "heat capacity: PET-OMAD, quasi-harmonic to first order, at constant pressure, on a structure that the potential relaxed and DFT didn't, at 300 K", "linear thermal expansion: PET-OMAD, quasi-harmonic to first order, on a structure that the potential relaxed and DFT didn't, at 300 K; a mean over directions", "mean linear thermal expansion: PET-OMAD, quasi-harmonic to first order, on a structure that the potential relaxed and DFT didn't; a mean over directions"], "in_general": "The potential, not DFT, relaxes the crystal, whose phonons are calculated with it pulled and pushed. Grüneisen's relation gives the expansion, at the volume of 0 K. A potential's phonons can change erratically with strain. Which axis expands most is often wrong. The potential gives the forces and stresses. Our own scripts relax the crystal and take its compliance and force constants by finite differences, phonopy interpolates those, and the scripts sum over the modes.", "caveats": ["The phonons are on a dense mesh, with the crystal pulled and pushed a little. The axes are those of its cell in P6_3/mmc, with a = 2.89 and c = 7.46 Å. The values along them are very unsure: the length of our pulls alone can part two equivalent directions by 10 × 10⁻⁶/K, as it did when hcp Zr was treated as orthorhombic.", "In our test PET-OMAD ranked the axes rightly for only 11 of 22 crystals. It leaves out electrons, spins, defects, melting and other changes of phase, and any anharmonicity beyond the modes' shift with strain.", "This first-order formula was chosen here over the full quasi-harmonic one because it matched measured expansions better, and this crystal may have been among those compared."]}, "notes": ["Thermal expansion, quasi-harmonic to first order, in the learned potential PET-OMAD, which learned PBEsol. The potential itself relaxed the crystal, to 8.97 Å³ per atom, and every value here is for that structure, which DFT didn't relax. The phonons are on a dense mesh, with the crystal pulled and pushed a little. The axes are those of its cell in P6_3/mmc, with a = 2.89 and c = 7.46 Å. The values along them are very unsure: the length of our pulls alone can part two equivalent directions by 10 × 10⁻⁶/K, as it did when hcp Zr was treated as orthorhombic. In our test PET-OMAD ranked the axes rightly for only 11 of 22 crystals. It leaves out electrons, spins, defects, melting and other changes of phase, and any anharmonicity beyond the modes' shift with strain."], "values": {"mean_linear_thermal_expansion_at_300_K_by_a_learned_potential_in_10⁻⁶/K": 4.3, "mean_linear_thermal_expansion_from_300_to_1000_K_by_a_learned_potential_in_10⁻⁶/K": 6.0, "mean_Grüneisen_parameter_at_300_K_by_a_learned_potential": 1.37, "thermal_pressure_coefficient_at_300_K_by_a_learned_potential_in_MPa/K": 4.01, "Reuss_bulk_modulus_at_300_K_by_a_learned_potential_in_GPa": "305.5 (and 316.1 at 0 K without vibrations)", "heat_capacity_at_constant_pressure_at_300_K_by_a_learned_potential_in_J/(K·mol_of_atoms)": 16.0, "thermal_expansion_along_a_at_300_K_by_a_learned_potential_in_10⁻⁶/K": 4.6, "thermal_expansion_along_b_at_300_K_by_a_learned_potential_in_10⁻⁶/K": 4.6, "thermal_expansion_along_c_at_300_K_by_a_learned_potential_in_10⁻⁶/K": 3.8}, "structure": {"cell": {"a": 2.903, "c": 7.461}, "sites": [["Re", "2c", "1/3", "2/3", 0.25], ["B", "4f", "1/3", "2/3", 0.5481]], "relaxed_in": "r²SCAN", "starting_structure": "a measured one from the Crystallography Open Database"}, "notes_on_the_results": {"notes": ["At 300 K the mean linear coefficient is 4.3 × 10⁻⁶/K: 4.6 across c and 3.8 along c. The mean coefficient is 1.4 at 100 K, 3.0 at 200 K, 5.2 at 400 K, 5.7 at 500 K, 6.3 at 700 K, 6.6 at 1000 K and 6.8 at 1300 K, and averages 6.0 from 300 to 1000 K. The modes and the stiffness are kept as at 0 K, so a real crystal's coefficient usually rises further when hot.", "At 300 K the coefficient is the mean Grüneisen parameter, 1.37, times the heat capacity, 2.92 J/(K cm³), over three times the bulk modulus, 307.6 GPa by Reuss's bound, all at the volume that zero-point motion gives at 0 K. The first two multiply to the thermal pressure coefficient, by which the pressure rises at fixed volume: 4.01 MPa/K.", "The lowest third of the modes, at 178 cm⁻¹ on average and with 98% of their kinetic energy on Re, have a Grüneisen parameter of 1.36, and add 2.1 × 10⁻⁶/K to the mean coefficient. For the middle third (552 cm⁻¹, 98% on B) those are 1.21 and 1.2, and for the highest (730 cm⁻¹, 100% on B) 1.64 and 1.1.", "If the cell were held, the thermal pressure would grow by 3.81 across c and 4.76 along c, in MPa/K. The compliances that turn that into strain, at the volume of 0 K, are S₁₁ + S₁₂ = 1.56, S₁₃ = −0.27 and S₃₃ = 1.22 per TPa.", "Zero-point motion changes the static crystal's volume by +0.75%, and warming to 300 K by a further +0.19%. That takes the bulk modulus from the static crystal's 316.1 GPa to 305.5. The heat capacity at 300 K is 15.9 J/(K·mol of atoms) at constant volume, and 16.0 at constant pressure."]}, "run_times": {"this_calculation": ["The learned potential PET-OMAD, relaxation (6 atoms): 7 s on 4 vCPUs (AMD EPYC).", "The learned potential PET-OMAD, relaxation, and quasi-harmonic phonons in supercells (6-atom unit cell): 89 s on 4 vCPUs (AMD EPYC).", "Together these used 6.4 vCPU-minutes."]}}